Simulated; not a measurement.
{"formula": "Tl2CaO2", "space_group": "R-3m", "property": "electric field gradients and quadrupole couplings", "method": {"name": "r²SCAN+rVV10", "program": "dft", "known_error": "In our tests on 74 crystals, 83 quadrupole couplings of various elements lay typically 10% from the measured ones, and within 25% four times in five, though small ones can be far off."}, "notes": ["The gradients are for atoms at rest. Vzz is the tensor's principal value of largest size. A coupling is the size of eQVzz/h, for the isotope's tabulated quadrupole moment Q (Stone, IAEA, INDC(NDS)-0833, 2021).", "Spin–orbit coupling is left out, which can move the gradients at and beside Tl. In our tests it moved some heavy elements' by next to nothing, and Bi's in Bi₂Se₃ by over half.", "We haven't compared a gradient at Tl with measurement, so the known error doesn't cover it.", "The remaining notes are on the crystal's structure and ground state.", "The gap in r²SCAN+rVV10 is typically 20 to 30% too narrow, by our tests."], "structure": {"cell": {"a": 3.451, "c": 27.499}, "sites": [["Tl", "6c", 0, 0, 0.2289], ["Ca", "3a", 0, 0, 0], ["O", "6c", 0, 0, 0.3804]], "relaxed_in": "r²SCAN+rVV10", "starting_structure": "a guess, made by putting other elements into another crystal's structure, and relaxing or resizing it with learned potentials"}, "values": {"sites": {"Tl": {"Vzz_1e21_V_per_m2": -16.4, "asymmetry": 0.0}, "Ca": {"Vzz_1e21_V_per_m2": 1.11, "asymmetry": 0.0, "isotope": "43Ca", "quadrupole_coupling_size_MHz": 1.1, "highest_NQR_line_MHz": 0.235}, "O": {"Vzz_1e21_V_per_m2": -0.34, "asymmetry": 0.0, "Vzz_axis": "along c", "isotope": "17O", "quadrupole_coupling_size_MHz": 0.211, "highest_NQR_line_MHz": 0.063}}}, "ground_state": {"method": "r²SCAN+rVV10", "program": "dft", "energy_above_hull_meV_per_atom": 0, "magnetic_order": "none"}, "notes_on_the_results": {"notes": ["By Löwdin's projections, O's p orbital along the axis of Vzz holds 1.66 electrons, and the two across it 1.65 each on average. These counts move charge from anions to cations, so they compare only between sites with like neighbours, and to about 0.03 electron. In our tests an imbalance of under 0.2 electron followed the gradient poorly."]}, "run_times": {"this_property": ["r²SCAN+rVV10 single point with electric field gradients (5 atoms, 432 k-points): 7 s on 4 vCPUs (Intel Xeon).", "r²SCAN+rVV10 single point (5 atoms, 432 k-points): 5 s on 4 vCPUs (AMD EPYC).", "Together these used 48 vCPU-seconds."]}}